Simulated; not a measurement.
{"formula": "Cu4Se5S", "space_group": "Pmmn", "property": "relaxed structure and formation energy", "method": {"name": "r²SCAN", "program": "dft", "known_error": "On compounds other than oxides and halides in our tests, it missed measured formation enthalpies by 0.06 eV per atom and volumes by 1.6% on average. Its competing phases and elements may have used any of our builds. Put on one zero, their energies agreed within 0.13 meV per atom in nine of ten, but about one magnetic run in fifty ended in another state."}, "notes": ["A learned potential took the relaxation's first steps, and DFT finished it. No distortion of lower symmetry was looked for, except any that an order of spins or orbitals brings, so the crystal may be unstable against one.", "The hull is built from a list of measured and predicted phases of these elements, in the same method. Most of those were relaxed by a learned potential and then loosely by DFT, which in a few left the potential's cell as it was.", "In our tests the cohesive energies of 22 transition metals missed by 0.4 eV per atom on average, and a compound carries its elements' errors in proportion.", "The states at the Fermi level are averaged over about 0.1 eV.", "A label such as Cu1 counts that element's sites, in the structure's order.", "The formation energy is relative to fcc Cu, trigonal Se and orthorhombic S₈.", "Our list of phases has no other structure of this formula, so none was compared."], "structure": {"origin_choice": 2, "cell": {"a": 7.567, "b": 8.054, "c": 6.335}, "sites": [["Cu", "4e", 0.25, 0.508, 0.0043], ["Cu", "4f", 0.5123, 0.25, 0.5827], ["Se", "2a", 0.25, 0.25, 0.7881], ["Se", "8g", 0.0013, 0.6034, 0.7601], ["S", "2b", 0.25, 0.75, 0.21]], "relaxed_in": "r²SCAN", "before_relaxation": {"source": "a calculated one from the Alexandria database", "space_group": "Pmmn", "origin_choice": 2, "cell": {"a": 7.695, "b": 8.029, "c": 6.373}, "sites": [["Cu", "4e", 0.25, 0.5072, 0.0079], ["Cu", "4f", 0.5116, 0.25, 0.5844], ["Se", "2a", 0.25, 0.25, 0.7894], ["Se", "8g", 0.0023, 0.6002, 0.7598], ["S", "2b", 0.25, 0.75, 0.2111]]}}, "values": {"formation_energy_eV_per_atom": -0.113, "energy_above_hull_meV_per_atom": 71, "cohesive_energy_eV_per_atom": 3.23, "band_gap_eV": 0.0, "states_at_fermi_level_per_eV_per_atom": 0.64, "unenhanced_sommerfeld_coefficient_mJ_per_K2_per_mol_of_atoms": 1.52, "density_g_per_cm3": 5.86, "volume_Å3_per_atom": 19.3, "magnetic_order": "none", "dimensions_of_bonding": 3, "is_polar": false, "nearest_neighbours_Å": {"Cu–S": 2.23, "Se–Se": 2.36, "Cu–Se": 2.37}, "neighbours": {"Cu1": "1 S at 2.34 Å and 5 Se (1 at 2.49, 2 at 2.55 and 2 at 2.58 Å) [CuSSe₅ octahedron, angles 85 to 95°]", "Cu2": "1 S at 2.23 Å and 5 Se (1 at 2.37, 2 at 2.47 and 2 at 3.06 Å)", "Se1": "4 Cu (2 at 2.37 and 2 at 2.49 Å)", "Se2": "1 Se at 2.36 Å and 4 Cu (3 at 2.47 to 2.58 and 1 at 3.06 Å)", "S": "4 Cu (2 at 2.23 and 2 at 2.34 Å)"}, "shortest_distances_of_other_pairs_Å": {"Cu–Cu": 3.6}, "lowest_mixture_of_other_formulas": [{"formula": "Cu3Se2S", "space_group": "Cmcm", "share_of_atoms": 0.6, "formation_energy_eV_per_atom": -0.239, "structure_is_from": "OQMD"}, {"formula": "CuSe", "space_group": "P-3m1", "share_of_atoms": 0.2, "formation_energy_eV_per_atom": -0.203, "structure_is_from": "our own calculations"}, {"formula": "Se", "share_of_atoms": 0.2}], "energy_above_that_mixture_meV_per_atom": 71}, "notes_on_the_results": {"notes": ["Through its 5 Se and 1 S, each Cu shares edges with 6 Cu, and corners with 6 Cu (Cu–S/Se–Cu 108 to 134°).", "The relaxed crystal is itself among the listed phases, one from Alexandria.", "No lower state came from starting with parallel or opposed spins."]}, "run_times": {"relaxation_and_ground_state": ["The learned potential PET-MAD, first guess at the structure, which DFT may not use (20 atoms): 12 s on 4 vCPUs (Intel Xeon).", "r²SCAN single point, 9 runs (20 atoms): from 18 s (24 k-points, spin-polarised) to 1.8 min (96 k-points, spin-polarised, light settings) on 4 vCPUs, summing to 8.3 min.", "r²SCAN single point, 2 runs (20 atoms): 14 s (96 k-points, spin-polarised, light settings) and 22 s (240 k-points) on 16 vCPUs.", "r²SCAN single point (40 atoms, 48 k-points, spin-polarised, light settings): 3 s on one H100 GPU.", "r²SCAN relaxation (20 atoms, 120 k-points, 6 steps): 97 s on 4 vCPUs (Intel Xeon Platinum 8259CL).", "r²SCAN single point with band energies (20 atoms, 120 k-points, bands at 138 k-points): 79 s on 4 vCPUs (Intel Xeon 6975P-C).", "Together these used 55 vCPU-minutes and 3 s of an H100."]}}